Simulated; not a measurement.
{"formula": "RaEuFe2O5", "space_group": "I4/mmm", "property": "band gap", "method": {"name": "HSE06, without phonons or spin–orbit coupling", "program": "dft", "known_error": "In our tests HSE06 left no gap in two magnets that are measured to have one of about 1 eV or more."}, "notes": ["The calculation keeps the crystal's symmetry, so it could miss a gap that needs orbitals or charges to order, or atoms to pair.", "The remaining notes are on the crystal's structure and ground state.", "Nearly all the compounds of Ra from which the hull is built are copies of like elements' compounds, so a missing competing phase is likelier than usual.", "r²SCAN puts Eu's filled 4f levels too high, which narrows the gap of a compound of divalent Eu or closes it, and its volume can be 5% too small. It also binds trivalent Eu too weakly, by about 0.6 eV for each Eu atom beyond its usual error, in our test against measurement.", "r²SCAN+U can choose the wrong magnetic order, or give one to a crystal that really has none.", "With a U, an order of the d orbitals can distort a crystal far more than it really does."], "caution": "The crystal's structure or ground state is in some doubt; see the notes after the results.", "structure": {"cell": {"a": 5.633, "c": 15.288}, "sites": [["Ra", "4d", 0, 0.5, 0.25], ["Eu", "4c", 0, 0.5, 0], ["Fe", "4e", 0, 0, 0.1135], ["Fe", "4e", 0, 0, 0.3757], ["O", "4e", 0, 0, 0.2507], ["O", "16m", 0.2477, 0.2477, 0.4009]], "relaxed_in": "r²SCAN+U (U = 2.5 eV on Fe)", "starting_structure": "a guess, made by putting other elements into another crystal's structure, with its cell estimated from like compounds, by learned potentials and a fit to DFT's volumes"}, "values": {"band_gap_eV": 0.0, "sizes_of_the_largest_moments_within_atomic_spheres_μB": {"Eu": 6.3, "Fe": 3.79}}, "ground_state": {"method": "r²SCAN+U", "program": "dft", "energy_above_hull_meV_per_atom": 0, "band_gap_eV": 0.0, "band_gap_with_spin_orbit_eV": 0.0, "magnetic_order": "ferrimagnetic"}, "notes_on_the_results": {"notes": ["It isn't counted as a half-metal in HSE06: the majority spin has a gap of 1.12 eV, but the Fermi level lies at or beyond its upper edge.", "The remaining notes are on the crystal's structure and ground state.", "The crystal's relaxation began in space group P4/mmm with 9 atoms in the primitive cell, and didn't keep that symmetry.", "Two compounds that might be among its lowest competing phases, RaEuFe₄O₇ (structure by analogy, space group C2, with 13 atoms in its primitive cell) and Ra₃Eu₄O₉ (structure by analogy, space group R3, with 16 atoms in its primitive cell), went uncalculated, so the energy above the hull may be too low.", "The lowest calculated mixture of competing phases rests on the fitted energy of Fe, with which that metal's compounds are usually off by 0.1 eV for each of its atoms, and seldom by over 0.3. Alloys and other metal-rich compounds of Fe are left out in r²SCAN+U, and one of them might lower the mixture.", "Its Eu has a moment of about 6 μB, which marks it as trivalent, or nearly so. The real trivalent ion has no moment in its ground state, since its orbital moment, which is left out here, cancels its spin. r²SCAN+U also puts its one empty majority-spin 4f level at or just above the Fermi level, which closes any real gap or makes it far too narrow.", "The crystal comes out as a metal with its U, which suits insulators: a U favours moments, and an order of charges or orbitals that would open a gap can be missed.", "Spin–orbit coupling takes the ground state's density of states at the Fermi level from 0.61 to 0.37 per eV per atom. So large a change may come from a sharp peak, and is then unreliable."]}, "run_times": {"this_property": ["HSE06 single point with band energies, 3 runs (18 atoms, 32 k-points, spin-polarised): from 63 s (bands at 1 k-point) to 84 s (bands at 10 k-points) on 32 vCPUs (Intel Xeon), summing to 3.8 min.", "PBEsol+U single point, 2 runs (18 atoms, 9 k-points, spin-polarised): 19 to 26 s each on 4 vCPUs (AMD EPYC).", "PBEsol+U search for the lowest filling of the orbitals (18 atoms, 9 k-points, spin-polarised, light settings): 73 s on 4 vCPUs (Intel Xeon).", "Together these used 2.2 vCPU-hours."]}}